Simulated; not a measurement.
{"series": "S in place of P at the dislocations of GaP", "what_changes": "the dislocation", "about": "These values are gathered from the members' own records, and the series may have further members that aren't given here. A pair of members is compared in the methods that have both. The methods disagree on it if two put it in opposite orders, each by more than any stated margin, and it's otherwise too close to tell if one is within that margin. Signs are counted likewise. A percentage is null where the mean size is within the margin. Agreement between methods doesn't show that they're right.", "quantities": [{"quantity": "the binding energy at the best place found, with the Fermi level at mid-gap unless a note says otherwise, in eV (positive for attraction)", "methods_and_checks": ["Plane-wave PAW DFT, on periodic arrays of dislocations 1 to 4 nm apart. r²SCAN relaxed the structures, and the other methods are single points. This kind of calculation missed its small check against measurements. In Si, r²SCAN binds neutral O 44% and neutral B 90% more strongly than measured, and neutral Au 53% more weakly, though measurements average over sites. A weaker check of sites, mostly against images of nitride alloys, passed with 9 of 10: in eight cases in GaN, AlN and diamond (four from one experiment) r²SCAN puts the solute on the observed side of the core, as its size alone would, and in GaN it picks the dislocation that gathers more Al, but not the one that gathers more Mg. Binding energies in other hosts, and the charge levels, are unchecked."], "members": [{"member": "90° Shockley partial (Ga core; double period)", "note": "Its charge is +1 at the core and +1 in the perfect crystal. Its record lists doubts."}, {"member": "90° Shockley partial (P core; double period)", "note": "Its charge is −1 at the core and +1 in the perfect crystal. In r²SCAN the clean cell would itself take up charge at that Fermi level, so the neutral line isn't the true reference there. Its record lists other doubts.", "r²SCAN": 1.14, "HSE06": 0.91, "dielectric-dependent r²SCAN hybrid": 1.1}, {"member": "30° Shockley partial (Ga core)", "note": "Its charge is +1 at the core and +1 in the perfect crystal. Its record lists doubts.", "r²SCAN": 0.41, "HSE06": 0.42, "dielectric-dependent r²SCAN hybrid": 0.42}, {"member": "30° Shockley partial (P core)", "note": "Its charge is −1 at the core and +1 in the perfect crystal. Its record lists doubts.", "r²SCAN": 1.18, "HSE06": 0.92, "dielectric-dependent r²SCAN hybrid": 1.14}, {"member": "perfect 60° dislocation (Ga core)", "note": "Its charge is 0 at the core and +1 in the perfect crystal.", "r²SCAN": 0.36, "HSE06": 0.23, "dielectric-dependent r²SCAN hybrid": 0.31}, {"member": "perfect 60° dislocation (P core)", "note": "Its charge is +1 at the core and +1 in the perfect crystal. Its record lists doubts.", "r²SCAN": 0.59, "HSE06": 0.59}, {"member": "Lomer edge dislocation (Ga core)", "note": "Its charge is +1 at the core and +1 in the perfect crystal. Its record lists doubts.", "r²SCAN": 0.98, "HSE06": 1.0, "dielectric-dependent r²SCAN hybrid": 1.01}, {"member": "Lomer edge dislocation (P core)", "note": "Its charge is +1 at the core and +1 in the perfect crystal. Its record lists doubts.", "r²SCAN": 0.1, "HSE06": 0.1, "dielectric-dependent r²SCAN hybrid": 0.09}, {"member": "perfect screw dislocation (glide set)", "note": "Its charge is −1 at the core and +1 in the perfect crystal.", "r²SCAN": 0.75, "HSE06": 0.52, "dielectric-dependent r²SCAN hybrid": 0.71}]}]}